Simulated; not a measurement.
{"formula": "Ni4Ge3Si", "space_group": "P2_1/m", "property": "optical response and colour of a metal", "method": {"name": "r²SCAN", "program": "dft", "known_error": "In our tests on 21 metals, its reflectance near 633 nm missed the measured one by 4 percentage points in the median, but by 19 to 28 in copper, TiN and AuAl₂, and in an earlier test by 38 in VN."}, "notes": ["The spectrum is that of independent particles, without local fields or spin–orbit coupling. The free electrons' damping isn't calculated, but taken as 0.1 eV. The transitions between bands are smeared by 0.1 eV, and their lifetimes, which would smooth peaks and dips, are left out.", "A reflectance is a flat surface's at normal incidence, and the colour is that of its mirror reflection in daylight. They and ε are means over polarisations. The film is free-standing and has that mean ε, and the sunlight is AM1.5G. The sphere is far smaller than the wavelength, and a value for a range is a mean over photon energy.", "The lowest plasmon is taken as the first energy at which ε₁ rises through zero with an ε₂ under 2, or under 5 if that zero is sharp. The strongest peak of energy loss can lie far higher. Over 8 eV ε₁ often grazes zero, so the plasmon can be many eV wide, and another zero could have counted. Its energy hasn't been tested against measurement."], "structure": {"cell": {"a": 5.28, "b": 3.406, "c": 11.514, "beta": 90.03}, "sites": [["Ni", "2e", 0.001, 0.25, 0.0984], ["Ni", "2e", 0.482, 0.25, 0.1567], ["Ni", "2e", 0.502, 0.25, 0.6577], ["Ni", "2e", 0.9933, 0.25, 0.5986], ["Ge", "2e", 0.3103, 0.25, 0.4579], ["Ge", "2e", 0.3122, 0.25, 0.9554], ["Ge", "2e", 0.8114, 0.25, 0.2903], ["Si", "2e", 0.8144, 0.25, 0.7921]], "relaxed_in": "r²SCAN", "starting_structure": "an ordered model of a disordered alloy, made by putting other elements into a structure from the Materials Project or the Crystallography Open Database and relaxing it with the learned potential PET-OMat"}, "values": {"unscreened_plasma_energy_of_free_electrons_eV": 5.12, "least_unscreened_plasma_energy_over_polarisations_eV": 4.53, "polarisation_of_plasmon_and_onset": "in the direction in which the crystal conducts best", "lowest_plasmon_eV": 19.4, "interband_onset_eV": null, "reflectance_percent": {"450 nm": 48, "550 nm": 54, "633 nm": 56, "650 nm": 55}, "permittivity_at_633_nm": {"ε1": 2.9, "ε2": 24}, "interband_ε2": {"0.5 eV": 29, "0.75 eV": 22, "1 eV": 16, "1.25 eV": 19, "1.5 eV": 21, "2 eV": 24, "3 eV": 14, "5 eV": 13}, "colour_CIELAB": {"L*": 79, "a*": -1, "b*": 6, "C*": 6}, "sunlight_absorbed_by_an_opaque_piece_percent": 44, "daylight_through_a_10_nm_film_percent": 21, "width_of_hyperbolic_range_eV": 0.0, "absorption_of_a_small_sphere_in_water_um2_per_um3": {"400 to 700 nm": 14, "700 to 1350 nm": 5.9}, "mean_interband_ε2_from_800_to_2500_nm": 20}, "ground_state": {"method": "r²SCAN", "program": "dft", "energy_above_hull_meV_per_atom": 21, "magnetic_order": "none"}, "notes_on_the_results": {"notes": ["The free electrons' plasma energy is 5.12 eV (5.4 along b, 5.4 along a and 4.5 along c). The plasmon is given for light polarised in the direction in which the crystal conducts best. That polarisation's ε₁ first rises through zero at 1.18 eV, but with an ε₂ of 22 that is too damped to count as a plasmon. The lowest zero that is sharp, or has little loss, is the plasmon at 19.40 eV.", "Up to 8 eV, the mean ε₂ of the transitions between bands has local peaks of 25 at 1.8 eV and 18 at 4.4 eV. For light polarised in the direction in which the crystal conducts best, the ε₂ of the transitions between bands is already over 1 at 0.3 eV, the lowest energy that is looked at, so no onset is given. A clear window, in which it stays under 1 just above the plasmon, is looked for only where the plasmon lies under 5 eV.", "At 633 nm, by axis, ε is −3.2 + 28i along b, 0.90 + 23i nearly perpendicular to the ab plane and 11 + 22i at 6° from a. Depending on the polarisation, the reflectance runs from 50 to 61%, a contrast of 10 points by the unrounded values.", "The absorption of a small sphere of it in water has no strong, clear peak between 0.5 and 5 eV, but rises to 40 μm² per μm³ by 5 eV. The sphere's plasmon needs ε₁ near −3.5 and a small ε₂.", "From 1.87 eV to 3.34 eV, ε₁ is negative for one polarisation and positive for another, and that is the widest of several such stretches. But to count as hyperbolic it has to be larger in size than ε₂ in both, and no such range is 0.05 eV wide. Within that stretch it comes nearest at 2.12 eV, where ε is −4.3 + 22i along b and 7.0 + 24i along a."]}, "run_times": {"this_property": ["r²SCAN single point with independent-particle optics (16 atoms, 280 k-points, 106 empty bands): 2.8 h on 16 vCPUs (AMD EPYC)."]}}